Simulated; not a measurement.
{"formula": "Na2SnF6", "space_group": "P4_2/mnm", "property": "lattice thermal conductivity", "of": {"temperature_K": 300}, "method": {"name": "the phonons' Boltzmann equation with three-phonon, four-phonon and isotope scattering, and wave-like tunnelling between branches, on forces from r²SCAN", "program": "The DFT code, phono3py 4.13 and FourPhonon 1.3, with our own scripts for the force constants", "known_error": "In our test of r²SCAN near 300 K on 7 crystals with such strongly damped phonons, it was typically a factor of 1.4 from the measured value, and mostly too low."}, "notes": ["The crystal is taken as perfectly ordered, and any mixing of its elements on one kind of site, as in a solid solution, would usually lower the conductivity, and greatly if their masses differ widely.", "The conductivity is a mean over directions, for the perfect lattice as it is at 0 K, whether or not that survives to this temperature.", "The force constants were fitted to the forces in 66 randomly displaced supercells, with Born charges found by perturbation theory with r²SCAN.", "The strongest bonds set the cubic forces' share, which says little of a loosely held atom.", "The carriers' medians are weighted by the heat that each mode carries, and that of the free path needn't be the product of the other two. These medians follow whichever modes still carry the heat, so more scattering can raise them.", "Branches are counted from the lowest at each wavevector.", "The phonons' mesh has 405 wavevectors, and a listed mode's share of the heat is that of all its equivalent wavevectors together. The modes nearest Γ also stand for the longer waves that the mesh misses, so their shares, and those of the lowest frequencies, depend on the mesh. The four-phonon rates are sampled at random, so the lifetime and share of a mode that is scattered mostly that way can be far off.", "Tunnelling between branches is in the conductivity, and is left out of the shares of the heat and of the medians.", "An element's sites are numbered in the order in which the structure lists them.", "Wavevectors q are in the reciprocal axes of the conventional cell.", "The values leave out spin–orbit coupling.", "The remaining notes are on the crystal's structure and ground state.", "The gap of a halide in r²SCAN is typically 25 to 35% too narrow, by our tests."], "caution": "Some of these results are doubtful; see the notes after them.", "values": {"conductivity_W_per_m_K": 2.0, "conductivity_by_axis_W_per_m_K": {"a": 2.1, "b": 2.1, "c": 1.8}, "isotopically_pure_conductivity_W_per_m_K": 2.0, "conductivity_in_100_nm_grains_W_per_m_K": 1.7, "conductivity_by_axis_within_one_100_nm_grain_W_per_m_K": {"a": 1.9, "b": 1.9, "c": 1.4}, "frequency_below_which_heat_is_carried_in_100_nm_grains_cm-1": {"50%": 52, "90%": 207}, "percent_of_heat_by_the_lowest_three_branches_in_100_nm_grains": 60, "lattice_thermal_diffusivity_mm2_per_s": 0.82, "isochoric_heat_capacity_MJ_per_m3_K": 2.48, "heat_carriers": {"median_free_path_nm": 11, "median_speed_km_per_s": 2.0, "median_lifetime_ps": 6.2, "percent_of_heat_capacity_that_carries_half_the_heat": 1.3}, "frequency_below_which_heat_is_carried_cm-1": {"50%": 45, "90%": 189}, "percent_of_heat_by_frequency_cm-1": {"0 to 25": 20, "25 to 50": 37, "50 to 75": 22, "75 to 100": 6, "100 to 125": 1, "125 to 150": 2, "150 to 175": 1, "175 to 200": 2, "200 to 225": 3, "225 to 250": 2, "over 250": 4}, "percent_of_heat_by_branch": {"1": 33, "2": 26, "3": 7, "4": 6, "5": 2, "6": 2, "7 to 54": 24}, "modes_that_carry_the_most_heat": [{"branch": 1, "at": "q = (1/9, 0, 1/5)", "equivalent_wavevectors": 8, "frequency_cm-1": 23, "speed_km_per_s": 2.2, "lifetime_ps": 25, "percent_of_heat": 3.8}, {"branch": 1, "at": "q = (1/9, 0, 0)", "equivalent_wavevectors": 4, "frequency_cm-1": 15, "speed_km_per_s": 2.0, "lifetime_ps": 46, "percent_of_heat": 3.4}, {"branch": 2, "at": "q = (1/9, 0, 1/5)", "equivalent_wavevectors": 8, "frequency_cm-1": 28, "speed_km_per_s": 2.9, "lifetime_ps": 11, "percent_of_heat": 2.7}, {"branch": 2, "at": "q = (1/9, 1/9, 1/5)", "equivalent_wavevectors": 8, "frequency_cm-1": 32, "speed_km_per_s": 2.7, "lifetime_ps": 13, "percent_of_heat": 2.6}, {"branch": 2, "at": "q = (2/9, 1/9, 0)", "equivalent_wavevectors": 8, "frequency_cm-1": 33, "speed_km_per_s": 3.5, "lifetime_ps": 8.8, "percent_of_heat": 2.6}, {"branch": 3, "at": "q = (0, 0, 1/5)", "equivalent_wavevectors": 2, "frequency_cm-1": 31, "speed_km_per_s": 4.5, "lifetime_ps": 14, "percent_of_heat": 2.4}, {"branch": 1, "at": "q = (0, 0, 1/5)", "equivalent_wavevectors": 2, "frequency_cm-1": 13, "speed_km_per_s": 2.0, "lifetime_ps": 70, "percent_of_heat": 2.3}, {"branch": 2, "at": "q = (0, 0, 1/5)", "equivalent_wavevectors": 2, "frequency_cm-1": 13, "speed_km_per_s": 2.0, "lifetime_ps": 70, "percent_of_heat": 2.3}], "heat_capacity_weighted_anharmonic_linewidth_percent_of_frequency": 5.7, "cubic_forces_at_classical_thermal_displacements_percent_of_harmonic": 21, "four_phonon_percent_of_heat_carrying_phonons_scattering": 22, "tunnelling_percent_of_conductivity": 20}, "structure": {"cell": {"a": 5.043, "c": 10.069}, "sites": [["Na", "4e", 0, 0, 0.3363], ["Sn", "2a", 0, 0, 0], ["F", "4f", 0.2772, 0.2772, 0], ["F", "8j", 0.3135, 0.3135, 0.3549]], "relaxed_in": "r²SCAN", "starting_structure": "a calculated one from the Materials Project"}, "ground_state": {"method": "r²SCAN", "program": "dft", "energy_above_hull_meV_per_atom": 0, "magnetic_order": "none"}, "notes_on_the_results": {"notes": ["The conductivity would be 33% higher without four-phonon scattering, and 1% lower in the relaxation-time approximation.", "Our own correction for the longest sound waves, which phono3py's mesh samples poorly, gives 10% of the conductivity.", "The grains' walls are taken to scatter every phonon. The conductivity in grains includes 0.41 W/(m K) of tunnelling, which was calculated again with the walls' scattering added to the modes' widths. The values by axis within one grain include tunnelling.", "Tunnelling isn't calculated again for the mean values without four-phonon scattering and with one isotope of each element, but is held at 0.41 W/(m K).", "By the fitted force constants, the lowest optical mode at Γ is 31 cm⁻¹, moving the atoms mostly perpendicular to c, with 100% of its kinetic energy on F (56% on F2 and 44% on F1); and the lowest mode of the waves that double the cell, at Z, is 31 cm⁻¹, moving the atoms mostly perpendicular to c, with 43% of its kinetic energy on Sn, 42% on F (28% on F2 and 13% on F1) and 15% on Na. Under 40 cm⁻¹ the fit can be off by tens of cm⁻¹, and can hide a weak instability. A mode can be low because its atoms are heavy, so these shares needn't show which atom is held most loosely.", "At 300 K its phonons are strongly damped. Heat then also shifts their frequencies, which is left out, and can change the value by a third or more.", "A separate calculation of its harmonic spectrum, by frozen waves, found no imaginary mode at its own wavevectors."]}, "run_times": {"this_property": ["Drawing of randomly displaced supercells: 2 s on 4 vCPUs (AMD EPYC).", "r²SCAN single point, 66 runs: from 7 s (54 atoms, 2×2×2 k-mesh) to 21 s (90 atoms, 2×2×2 k-mesh) on 16 vCPUs (AMD EPYC), summing to 15 min.", "r²SCAN single point, 4 runs: from 24 s (54 atoms, 6 k-points) to 28 s (90 atoms, 2 k-points) on 4 vCPUs (AMD EPYC), summing to 1.7 min.", "r²SCAN DFPT permittivity and Born charges with their ground state (18 atoms, 75 k-points, further k-points of its own for the field's response): 10 s on 16 vCPUs (AMD EPYC).", "phono3py and FourPhonon, phonon Boltzmann transport with three-phonon scattering and randomly sampled four-phonon processes, after a fit of force constants to given forces (18 atoms, 405 three-phonon q-points): 2.9 min on 16 vCPUs (Intel Xeon).", "Together these used 4.9 vCPU-hours."]}}